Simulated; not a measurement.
{"formula": "Cs3Mg2CdF9", "space_group": "P-3m1", "property": "effective masses", "method": {"name": "r²SCAN without spin–orbit coupling or phonons, as the bare bands' conductivity masses, averaged over each edge's carriers at 300 K", "program": "The DFT code and BoltzTraP2 26.3.1", "known_error": "We have no test on bands as narrow as its holes', whose masses depend strongly on the functional, and whose real carriers often hop as small polarons, while in our tests the electrons' masses of 12 semiconductors were 8% off HSE06's."}, "notes": ["A carrier's mass is the harmonic mean over directions.", "The distance to the next band is the least at one k-point, among the states within 0.1 eV of the edge.", "Coordinates of k are in the reciprocal axes of the conventional cell.", "The remaining notes are on the crystal's structure and ground state.", "The gap of a halide in r²SCAN is typically 25 to 35% too narrow, by our tests."], "structure": {"cell": {"a": 6.039, "c": 7.413}, "sites": [["Cs", "1a", 0, 0, 0], ["Cs", "2d", "1/3", "2/3", 0.3355], ["Mg", "2d", "1/3", "2/3", 0.8442], ["Cd", "1b", 0, 0, 0.5], ["F", "3e", 0.5, 0, 0], ["F", "6i", 0.176, 0.824, 0.6806]], "relaxed_in": "r²SCAN", "starting_structure": "a calculated one from the Alexandria database"}, "values": {"electron_mass_mₑ": 0.68, "electron_masses_by_direction_mₑ": {"in the ab plane": 0.66, "along c": 0.75}, "electron_density_of_states_mass_mₑ": 0.66, "effective_density_of_conduction_states_at_300_K_per_cm3": 1.4e+19, "conduction_bottom_at": "Γ", "distance_to_the_next_conduction_band_eV": 3.06, "hole_mass_mₑ": 4.4, "hole_masses_by_direction_mₑ": {"in the ab plane": 4.2, "along c": 4.8}, "hole_density_of_states_mass_mₑ": 14, "effective_density_of_valence_states_at_300_K_per_cm3": 1.3e+21, "valence_top_at": "near k = (0.19, 0, 0.45)", "distance_to_the_next_valence_band_eV": 0.0}, "ground_state": {"method": "r²SCAN", "program": "dft", "energy_above_hull_meV_per_atom": 26, "magnetic_order": "none"}, "run_times": {"this_property": ["r²SCAN single point with band energies, 2 runs (15 atoms, 36 k-points): 5 s (bands at 1 k-point) and 14 s (bands at 38 k-points) on 4 vCPUs (Intel Xeon).", "r²SCAN single point with band energies, 4 runs (15 atoms, 36 k-points): from 7 s (bands at 233 k-points) to 19 s (bands at 261 k-points) on 16 vCPUs, summing to 44 s.", "BoltzTraP2, band interpolation and Boltzmann transport (15 atoms, 13 bands, 492 irreducible k-points): 8 s on 4 vCPUs (Intel Xeon).", "Together these used 14 vCPU-minutes."]}}